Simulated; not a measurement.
{"formula": "Ti6Zn5Ga", "space_group": "Cmmm", "property": "electric field gradients and quadrupole couplings", "method": {"name": "r²SCAN", "program": "dft", "known_error": "In our tests on 74 crystals, none a known magnet or with a U, 83 quadrupole couplings lay typically 10% from the measured ones, but small ones can be far off, and in four salts with nearly degenerate d orbitals Fe's Mössbauer splittings were mostly 1.6 to 3 times too large."}, "notes": ["The gradients are for atoms at rest. Vzz is the tensor's principal value of largest size. A coupling is the size of eQVzz/h, for the isotope's tabulated quadrupole moment Q (Stone, IAEA, INDC(NDS)-0833, 2021). A site's number counts its element's sites in the structure's order.", "The gradients are those of the magnetic state, whose order, uneven filling of the orbitals or slight distortion can give a site a gradient or an asymmetry that the structure's symmetry forbids. Where it makes a site's atoms differ, the largest is given. An NQR line leaves out the hyperfine field of that order, which would split it."], "caution": "Some of these results are doubtful; see the notes after them.", "values": {"sites": {"Ti1": {"Vzz_1e21_V_per_m2": -0.38, "asymmetry": 0.52, "isotope": "49Ti", "quadrupole_coupling_size_MHz": 2.3, "highest_NQR_line_MHz": 0.479}, "Ti2": {"Vzz_1e21_V_per_m2": 0.36, "asymmetry": 0.09, "isotope": "49Ti", "quadrupole_coupling_size_MHz": 2.14, "highest_NQR_line_MHz": 0.458}, "Zn1": {"Vzz_1e21_V_per_m2": 2.08, "asymmetry": 0.02, "isotope": "67Zn", "quadrupole_coupling_size_MHz": 6.14, "highest_NQR_line_MHz": 1.84}, "Zn2": {"Vzz_1e21_V_per_m2": 0.28, "asymmetry": 0.03, "isotope": "67Zn", "quadrupole_coupling_size_MHz": 0.819, "highest_NQR_line_MHz": 0.246}, "Zn3": {"Vzz_1e21_V_per_m2": -1.18, "asymmetry": 0.19, "isotope": "67Zn", "quadrupole_coupling_size_MHz": 3.47, "highest_NQR_line_MHz": 1.03}, "Ga": {"Vzz_1e21_V_per_m2": 0.23, "asymmetry": 0.4, "Vzz_axis": "along b", "isotope": "69Ga", "quadrupole_coupling_size_MHz": 0.957, "highest_NQR_line_MHz": 0.491}}}, "structure": {"cell": {"a": 4.405, "b": 13.222, "c": 6.292}, "sites": [["Ti", "4k", 0, 0, 0.2495], ["Ti", "8n", 0, 0.3332, 0.248], ["Zn", "2b", 0.5, 0, 0], ["Zn", "4i", 0, 0.1663, 0], ["Zn", "4j", 0, 0.1699, 0.5], ["Ga", "2c", 0.5, 0, 0.5]], "relaxed_in": "r²SCAN", "starting_structure": "a calculated one from the Alexandria database"}, "ground_state": {"method": "r²SCAN", "program": "dft", "energy_above_hull_meV_per_atom": 51, "magnetic_order": "ferromagnetic", "kind_of_order_is_decided_in_this_method": false}, "notes_on_the_results": {"notes": ["At Ga, a coarser mesh of k-points changes the gradient by 8%.", "By Löwdin's projections, Ga's p orbital along the axis of Vzz holds 1.06 electrons, and the two across it 1.05 each on average. These counts move charge from anions to cations, so they compare only between sites with like neighbours, and to about 0.03 electron. In our tests an imbalance of under 0.2 electron followed the gradient poorly.", "At Ti1, Ti2, Zn1, Zn2 and Zn3, a coarser mesh of k-points may change the gradient by up to a quarter, or by 0.04 × 10²¹ V/m² where it is small.", "The remaining notes are on the crystal's structure and ground state.", "The magnetic order is undecided, since the lowest states are too close to rank with confidence. DFT often gives a metal weak moments that the real one lacks, so this one's may not be real."]}, "run_times": {"this_property": ["r²SCAN single point with electric field gradients, 2 runs (12 atoms, spin-polarised): 84 s (480 k-points) and 2.6 min (1,050 k-points) on 16 vCPUs (AMD EPYC).", "r²SCAN single point (12 atoms, 480 k-points, spin-polarised): 1.8 min on 16 vCPUs (AMD EPYC).", "Together these used 93 vCPU-minutes."]}}